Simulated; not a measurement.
{"material": "amorphous Ge₂₈Ga₇Te₆₅", "family": "chalcogenide glasses", "design": {"Ge": 28, "As": 0, "Sb": 0, "Si": 0, "Ga": 7, "chalcogens": {"Te": 100}}, "nominal_atomic_percent": {"Ge": 28, "Ga": 7, "Te": 65.0}, "method": "A learned potential (a NEP fitted to r²SCAN-D3) cooled 16 melts of about 400 atoms from 1400 K at 0.5 K/ps in LAMMPS. The melts were cooled under 0.1 GPa, which was then released. The densities and neighbours are the potential's, at 300 K, over the 16 that stayed amorphous. The mean coordination counts an atom's neighbours, which lie within 1.18 times the sum of the covalent radii. The neighbours are counted in the same way. The rest are means over small cells, which the potential quenched faster. r²SCAN-D3 in the DFT code relaxed the atoms without spin, in a cell whose volume the potential had set, and HSE06 was run on the result. A gap lies between a cell's highest filled and lowest empty levels at Γ. The gap without tail states leaves about four orbitals per hundred atoms out of each band. The formation energy is from the elements' crystals, with no correction. The quench is many orders of magnitude faster than any real melt's, and the glass has no hydrogen or pores, so a deposited film may be denser or lighter. This composition may crystallise or unmix when it is really melted. In tests r²SCAN-D3 lowered the potential's resting cells by 20 to 75 meV/atom, so the potential's structures are approximate.", "check_against_measurements": {"summary": "This method's density was compared with 44 bulk chalcogenide glasses. It was 5% low on average and 12% low at worst, and a change between any two was off by 4.4% (root mean square). Between like glasses of one series it did no better than keeping the volume of an atom constant. The error follows the composition, for a reason that is unchecked. Ge–As–Se glasses with at most 25% Ge and at least 60% Se were 6 to 10% too light and GeS₂ 12%, while selenides with 33 to 40% Ge were within 2%, glasses with Ga within about 3%, and tellurides 0 to 5% too light. The number density is the same quantity over the known mean mass, so it has the same errors. No deposited film was compared, and nor was any gap, formation energy or coordination number.", "properties": {"density": {"bar": "met", "least_change_taken_as_resolved": "13%"}, "number density": {"bar": "met", "least_change_taken_as_resolved": "13%"}}}, "density_g_per_cm3": {"mean": 5.326, "standard_error": 0.01}, "atoms_per_nm3": {"mean": 29.653, "standard_error": 0.056}, "mean_coordination": {"mean": 2.829, "standard_error": 0.006}, "formation_energy_ev_per_atom": {"mean": -0.008, "standard_error": 0.003}, "r2scan_gap_ev": {"mean": 0.481, "standard_error": 0.035}, "r2scan_gap_without_tail_states_ev": {"mean": 0.941, "standard_error": 0.021}, "hse06_gap_ev": {"mean": 0.742, "standard_error": 0.056}, "hse06_gap_without_tail_states_ev": {"mean": 1.276, "standard_error": 0.024}, "each_glass_density_g_per_cm3": [5.383, 5.321, 5.34, 5.307, 5.364, 5.261, 5.301, 5.297, 5.32, 5.373, 5.356, 5.334, 5.263, 5.336, 5.273, 5.382], "neighbours": {"Ga": {"Ge": {"number": 0.018, "distance_angstrom": 2.53}, "Te": {"number": 3.982, "distance_angstrom": 2.649}}, "Ge": {"Ga": {"number": 0.004, "distance_angstrom": 2.53}, "Ge": {"number": 0.317, "distance_angstrom": 2.561}, "Te": {"number": 3.416, "distance_angstrom": 2.704}}, "Te": {"Ga": {"number": 0.429, "distance_angstrom": 2.649}, "Ge": {"number": 1.472, "distance_angstrom": 2.704}, "Te": {"number": 0.412, "distance_angstrom": 2.887}}}, "small_cells": {"asked": 6, "relaxed": 6, "with_hse06": 6, "whose_relaxation_ended_early": 0, "with_crystalline_order": 0}, "run_times": ["a learned potential's quench at 0.5 K/ps in LAMMPS, 4 melts to a run, 4 runs (400 atoms): 5,594 to 6,719 s each on 4 vCPUs (AMD EPYC).", "a learned potential's quench of 6 small cells in LAMMPS (80 atoms): 360 s on 4 vCPUs (AMD EPYC).", "r²SCAN-D3 relaxation, 6 runs (79 to 83 atoms): 107 to 423 s each on 16 vCPUs (AMD EPYC, Intel Xeon).", "r²SCAN-D3 single point, 6 runs (79 to 83 atoms): 11 to 29 s each on 16 vCPUs (AMD EPYC, Intel Xeon).", "HSE06 single point, 6 runs (79 to 83 atoms): 29 to 108 s each on 16 vCPUs (AMD EPYC, Intel Xeon)."]}